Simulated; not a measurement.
{"formula": "HgCd2SeS2", "space_group": "Cmc2_1", "property": "point defect", "of": {"defect": "N on Se's site"}, "method": {"name": "r²SCAN+rVV10 supercell at one k-point, searched from several starting structures in PBEsol, corrected for its size, and set against HSE06's band edges", "program": "VASP 6.6.1, with our DFT code for the band edges and the permittivity, and pydefect 0.10.1 for the correction", "known_error": "Twenty-four acceptors' levels were 0.26 eV from measured ones on average, and mostly too deep; formation energies were 0.5 eV off for Schottky and Frenkel pairs, nearly all in halides, and a like calculation of neutral oxygen vacancies was 0.8 eV off."}, "notes": ["Charges from +1 to −1 were calculated, in a supercell of 48 atoms whose images lie 10.0 Å apart. There, at one mean-value k-point, away from Γ, VASP relaxed eight defect structures with PBEsol, and then, with r²SCAN+rVV10, the best at each charge that the defect held. A relaxation stops, often at its first step in the second functional, once it is predicted to gain under 4 meV more in the first or 8 meV in the second, and that gain is counted. One that runs out of steps may have up to 50 meV left. The size correction (after Kumagai and Oba) uses a static permittivity of 11.2 to 13.3 by axis.", "Only the nearest neighbours are listed, so longer bonds may be left out.", "The remaining notes are on the crystal's structure and ground state.", "Without spin–orbit coupling, a narrow gap in r²SCAN+rVV10 of a compound of Sb, Te, Hg or Tl can be too wide as well as too narrow."], "caution": "Some of these results are doubtful; see the notes after them.", "values": {"stable_charges": null, "transition_levels": null, "formation_energy_with_fermi_level_at_valence_band_top_eV": null, "formation_energy_with_fermi_level_in_mid_gap_eV": null}, "structure": {"cell": {"a": 12.623, "b": 7.278, "c": 6.87}, "sites": [["Hg", "4a", 0, 0.1774, 0], ["Cd", "8b", 0.1722, 0.3383, 0.4831], ["Se", "4a", 0, 0.1718, 0.6115], ["S", "8b", 0.1696, 0.3363, 0.114]], "relaxed_in": "r²SCAN+rVV10", "starting_structure": "a calculated one from the Alexandria database"}, "ground_state": {"method": "r²SCAN+rVV10", "program": "our DFT code", "energy_above_hull_meV_per_atom": 29, "magnetic_order": "none"}, "notes_on_the_results": {"notes": ["The band edges are HSE06's, by our DFT code, 1.4 eV apart. Aligned by the mean electrostatic potential, HSE06's valence-band top lies 0.32 eV below r²SCAN+rVV10's, and its conduction-band bottom 0.26 eV above r²SCAN+rVV10's, whose gap is 0.81 eV with the supercell's settings. These values leave out spin–orbit coupling, which narrows the ground state's gap by 0.03 eV. Unless it is said below, a deep level stays put while those edges move, so its depth changes by that edge's shift.", "The defect's levels aren't settled, since at a charge of +1 the whole cell rearranged. Started from the same rearrangement, the perfect supercell gains nothing that matters in PBEsol, so the rearrangement is the defect's own, and reaches too far for this cell.", "The study goes on without counting those runs of the defect, so none of the numbers below is settled. That leaves no calculated state at a charge of +1, though one there may be stable. It may lie far lower, so any formation energy below may be far too high, and any charge beyond those that were calculated is a guess. As the Fermi level rises through the gap, the defect's charge goes from 0 to −1. (0/−1) is shallow: no deeper state of its hole was found, and a hydrogen-like model with a calculated band mass of 0.57 free-electron masses binds it by roughly 0.053 eV.", "At a charge of −1, it has 2 Hg at 2.19 Å and 2 Cd at 2.20 Å, where Se had 2 Cd at 2.64 Å and 2 Hg at 2.66 Å.", "Formation energy, not settled: 4.02 eV with the Fermi level in mid-gap (4.66 eV at the valence-band top and 3.33 eV at the conduction-band bottom), under the conditions of growth that favour the defect most, with chemical potentials, counted from the elements at 0 K, of −1.03 eV for N and −0.51 eV for Se, in equilibrium with elemental Hg, N₂ gas at 1000 K and 1 bar and solid HgSe from the Materials Project. These energies put the crystal 29 meV per atom above its competing phases of other formulas, which is within the functional's error, so it is taken as level with them, which narrows the chemical potentials' range or fixes them.", "At a charge of +1 at least one starting structure didn't settle, or rearranged the whole cell, and is left out.", "These further numbers aren't settled. A state at a charge of +1 isn't counted, since the whole cell rearranged. If it is counted, then by r²SCAN+rVV10's own states, at +1, 0 and −1, the uncounted state at a charge of +1 misses being stable by 0.18 eV."]}, "run_times": {"this_property": ["Our DFT code, r²SCAN single point, 2 runs (12 atoms): 14 s (36 k-points) and 27 s (120 k-points) on 4 vCPUs (AMD EPYC).", "Our DFT code, r²SCAN single point with band energies (12 atoms, 72 k-points, bands at 84 k-points): 18 s on 16 vCPUs (AMD EPYC).", "Our DFT code, r²SCAN single point with band energies (12 atoms, 72 k-points, bands at 4 k-points): 24 s on 4 vCPUs (AMD EPYC).", "Our DFT code, HSE06 single point (12 atoms, 60 k-points): 1.8 min on 16 vCPUs (AMD EPYC).", "Our DFT code, r²SCAN single point with band energies (12 atoms, 64 k-points, bands at 4 k-points): 17 s on 4 vCPUs (AMD EPYC).", "Our DFT code, r²SCAN DFPT Γ-point phonons, permittivity and Born charges with their ground state (12 atoms, 72 k-points, further k-points of its own for the field's response): 1.8 min on 16 vCPUs (AMD EPYC).", "pydefect, finite-size charge corrections, 11 runs: 2 s each on 4 vCPUs, summing to 22 s.", "Its runs, timed or not, include those on the perfect crystal, and any on an element, but not those behind its hull of competing phases."]}}